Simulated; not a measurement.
{"material": "amorphous HfO₂", "defect": "interstitial Li", "method": "These results are calculated by density functional theory, in the hybrid HSE06 unless a key names another functional. The film is modelled by 6 periodic cells, with no surface, which were chosen from 12 for a low energy and a wide gap. First the learned potential PET-MAD-S 1.6 quenched them from the melt at about 70 K/ps, with springs to keep hot anions from pairing. r²SCAN then aged each by keeping whichever of over 100 local disturbances lowered it, and r²SCAN+rVV10 relaxed it to zero stress. Plain r²SCAN then relaxed its atoms once more. Each site is a random hollow of a cell. The film only relaxes about the defect, and isn't melted or annealed with it, so an impurity that was there during growth may be bonded otherwise. The search can move the defect by a bond or more, and to another place at each charge. Our plane-wave PAW DFT code relaxed each charge at fixed volume and spin, first in r²SCAN (500 eV) from distorted starts and from the neighbouring charges' structures, and then in HSE06 (450 eV) from the best of those, at Γ. Spin–orbit coupling and zero-point motion are left out. Charged cells have Kumagai and Oba's correction, and vertical levels that of Gake et al., both in our own code, with the film's dielectric constants from perturbation theory in r²SCAN, at Γ in one to three of its cells.", "known_error": "In our tests, mostly on vacancies, H and main-group guests in oxides and nitrides, a site's thermodynamic level in HSE06 moved by 0.05 eV in VASP at the same structures (root mean square), by 0.2 in a cell four times as large, and by 0.2 with 60% more starts, which moved a mean of six sites by 0.1. Most hardly moved, and a few by 1 eV or more. Those starts moved HSE06's vertical levels by 0.4 eV, and formation energies in both HSE06 and r²SCAN by 0.2, apart from two sites in Si₃N₄. Where we compared them, HSE06's gaps of such cells lay from about 1.5 eV under measured ones (SiO₂ and AlN) to about 1 over (Nb₂O₅), so whether a level near an edge is in a real film's gap isn't settled.", "check_against_measurements": "In HSE06, eleven vertical levels in amorphous oxides were 0.9 eV from measured absorption, photoemission and detrapping energies (root mean square), which misses our bar of 0.6, though an absorption also has the attraction that these leave out. The error in a change was 1.2 eV, against 2.1 for predicting none. HSE06's thermodynamic levels in two silicate glasses failed against redox potentials in melts: under 80% of pairs were in order, and changes were worse than predicting none. A melt compensates each charge and these cells don't, and the errors follow the defect's charge, by about 1 eV for each unit.", "definitions": "A level is the Fermi level at which two relaxed charges are equal in energy, whatever barrier lies between them. A vertical level keeps the atoms of its first charge, and has no attraction between electron and hole. Each method's edges are its own highest filled and lowest empty levels of the same cell with nothing added. They can be tail states, and they and the film's own traps can lie on the miscoordinated atoms that a fast quench leaves. U is the level at which a charge gains an electron less that at which it loses one. It is given only at sites where every carrier is on or beside the defect, and the spin on the Li changes in both steps with no bond between anions made or broken, so its mean needn't be the difference of the mean levels. A carrier counts as spread if under about half of it lies in a sphere of 15 atoms' volume. So small a cell can't hold a shallow, hydrogen-like state. A state with no unpaired electron is spin-restricted. Each method has its own state of each charge, which is the lowest that it found, except that one with a spread carrier has to be 0.7 eV lower to count, and one with a carrier trapped elsewhere 0.5 eV. Charges that weren't tried can be lower, as the film itself can trap further carriers. A bond is any contact within 0.45 Å of the covalent radii's sum that no third atom bridges at over 80°. Formation energies have the Fermi level at the method's own valence edge, and exchange atoms with bcc Li. They leave out what the glass itself gained, where undoing the defect shows a gain. If the Li held all the change, its formal valence would be the charge.", "charges_tried": ["+1", "0"], "sites": 5, "further_sites_left_out_as_their_cells_began_to_crystallise_in_the_search": ["site 2 of 6"], "levels": [{"charges": "+1/0", "above_valence_edge_in_hse06_ev": {"mean": 4.9, "standard_deviation": 0.15, "sites": 5}, "below_conduction_edge_in_hse06_ev": {"mean": 0.76, "standard_deviation": 0.1, "sites": 5}, "above_valence_edge_by_site_in_hse06_ev": [4.99, 5.07, 4.68, 4.87, 4.88], "above_valence_edge_in_r2scan_ev": {"mean": 4.05, "standard_deviation": 0.14, "sites": 5}, "notes_on_hse06": ["At all 5 sites a carrier lies mainly on the film's atoms beyond the defect's first neighbours at charge 0, in a trap that the film has anyway or that the defect made."]}], "states_in_hse06": [{"charge": "+1", "sites_where_it_is_the_lowest_of_the_charges_tried_somewhere_in_the_gap": 5, "sites_by_unpaired_electrons": {"0": 5}, "bonds_of_the_added_Li": {"O": {"mean_number": 4.6, "mean_length_angstrom": 2.03}}, "formation_energy_in_r2scan_ev": {"mean": -4.13, "standard_deviation": 0.09, "sites": 5}}, {"charge": "0", "sites_by_where_its_carriers_lie": {"some trapped elsewhere in the film": 5}, "sites_where_it_is_the_lowest_of_the_charges_tried_somewhere_in_the_gap": 5, "sites_by_unpaired_electrons": {"1": 5}, "sites_by_element_with_most_spin": {"Hf": 5}, "spin_on_the_added_Li_where_the_state_has_unpaired_electrons": {"mean": 0.0, "standard_deviation": 0.0, "sites": 5}, "bonds_of_the_added_Li": {"O": {"mean_number": 4.6, "mean_length_angstrom": 2.02}}, "formation_energy_in_r2scan_ev": {"mean": -0.09, "standard_deviation": 0.19, "sites": 5}}], "film": {"cells": 6, "atoms_in_a_cell": {"Hf": 36, "O": 72}, "atoms_of_all_its_cells_by_number_of_bonds_in_r2scan": {"Hf": {"5": 4, "6": 77, "7": 113, "8": 20, "9": 2}, "O": {"2": 9, "3": 265, "4": 152, "5": 6}}, "density_in_r2scan_rvv10_g_per_cm3": 9.64, "static_dielectric_constant_in_r2scan": 19.14, "electronic_dielectric_constant_in_r2scan": 4.52, "gap_in_hse06_ev": 5.62, "gap_in_r2scan_ev": 4.49, "cells_found_to_trap_one_hole_stably_with_nothing_added_in_hse06": "6 of 6", "level_of_that_hole_above_valence_edge_in_hse06_ev": {"mean": 1.0, "standard_deviation": 0.14, "sites": 6}, "cells_found_to_trap_one_electron_stably_with_nothing_added_in_hse06": "5 of 5", "level_of_that_electron_above_valence_edge_in_hse06_ev": {"mean": 5.04, "standard_deviation": 0.13, "sites": 5}}, "run_times": ["a batch of r²SCAN relaxations in our DFT code, 55 runs (108 to 109 atoms): 16 to 980 s each on 16 vCPUs (AMD EPYC).", "a batch of HSE06 relaxations in our DFT code, 25 runs (108 to 109 atoms): 49 to 905 s each on 16 vCPUs (AMD EPYC)."]}